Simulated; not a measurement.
{"formula": "Sr2PbPtO6", "space_group": "P2_1/c", "property": "relaxed structure and formation energy", "method": {"name": "r²SCAN", "program": "our DFT code", "known_error": "On oxides and halides in our tests, it missed measured formation enthalpies by 0.07 eV per atom and volumes by 1% on average. Its competing phases and elements may have used any of our builds. Put on one zero, their energies agreed within 0.13 meV per atom in nine of ten, but about one magnetic run in fifty ended in another state."}, "notes": ["A learned potential took the relaxation's first steps, and DFT finished it. No distortion of lower symmetry was looked for, except any that an order of spins or orbitals brings, so the crystal may be unstable against one.", "The values with spin–orbit coupling rest on a further run, with no atom moved. All the others leave it out. In our tests on six compounds, our DFT code and VASP differed by 0.01 eV per atom on average in the coupling's effect on the formation energy.", "The hull is built from a list of measured and predicted phases of these elements, in the same method. Most of those were relaxed by a learned potential and then loosely by DFT, which in a few left the potential's cell as it was.", "In our tests the cohesive energies of 22 transition metals missed by 0.4 eV per atom on average, and a compound carries its elements' errors in proportion.", "Without spin–orbit coupling, which lowers free atoms of Tl, Pb, Bi and Po, the cohesive energy is too high.", "A label such as O1 counts that element's sites, in the structure's order.", "The formation energy is relative to fcc Sr (ferromagnetic in r²SCAN, unlike the real metal; the moments lower that metal by about 8 meV per Sr atom), fcc Pb, fcc Pt and O₂ molecules.", "Our list of phases has no other structure of this formula, so none was compared.", "With spin–orbit coupling a gap in r²SCAN is usually too narrow, so it needn't be nearer the real one than the gap without."], "caution": "Some of these results are doubtful; see the notes after them.", "structure": {"cell": {"a": 5.758, "b": 5.823, "c": 9.92, "beta": 124.96}, "sites": [["Sr", "4e", 0.2625, 0.0468, 0.7513], ["Pb", "2a", 0, 0, 0], ["Pt", "2d", 0.5, 0, 0.5], ["O", "4e", 0.171, 0.0241, 0.2603], ["O", "4e", 0.2627, 0.6989, 0.0463], ["O", "4e", 0.3528, 0.2165, 0.0476]], "relaxed_in": "r²SCAN", "before_relaxation": {"source": "a calculated one from the Alexandria database", "space_group": "P2_1/c", "cell": {"a": 5.825, "b": 5.941, "c": 10.035, "beta": 124.86}, "sites": [["Sr", "4e", 0.2644, 0.0513, 0.751], ["Pb", "2a", 0, 0, 0], ["Pt", "2d", 0.5, 0, 0.5], ["O", "4e", 0.1662, 0.0312, 0.2622], ["O", "4e", 0.2652, 0.696, 0.0494], ["O", "4e", 0.3616, 0.217, 0.0522]]}}, "values": {"formation_energy_eV_per_atom": -1.809, "energy_above_hull_meV_per_atom": 19, "cohesive_energy_eV_per_atom": 4.72, "band_gap_eV": 0.67, "gap_is_direct": false, "least_direct_gap_eV": 0.7, "density_g_per_cm3": 8.21, "volume_Å3_per_atom": 13.63, "magnetic_order": "none", "formation_energy_with_spin_orbit_eV_per_atom": -1.797, "band_gap_with_spin_orbit_eV": 0.57, "least_direct_gap_with_spin_orbit_eV": 0.57, "dimensions_of_bonding": 3, "is_polar": false, "nearest_neighbours_Å": {"Pt–O": 2.03, "Pb–O": 2.18, "Sr–O": 2.47}, "neighbours": {"Sr": "8 O at 2.47 to 2.90 Å [2 more O at 3.35 to 3.37 Å]", "Pb": "6 O (2 at 2.18, 2 at 2.19 and 2 at 2.20 Å) [PbO₆ octahedron]", "Pt": "6 O at 2.03 Å [PtO₆ octahedron]", "O1": "1 Pt at 2.03 Å, 1 Pb at 2.18 Å (Pt–O–Pb 151°) and 2 Sr at 2.47 and 2.57 Å", "O2": "1 Pt at 2.03 Å, 1 Pb at 2.19 Å (Pt–O–Pb 152°) and 3 Sr (1 at 2.49, 1 at 2.72 and 1 at 2.90 Å)", "O3": "1 Pt at 2.03 Å, 1 Pb at 2.20 Å (Pt–O–Pb 151°) and 3 Sr (1 at 2.48, 1 at 2.73 and 1 at 2.85 Å)"}, "shortest_distances_of_other_pairs_Å": {"Sr–Pt": 3.33, "Sr–Pb": 3.34}, "lowest_mixture_of_other_formulas": [{"formula": "SrPbO3", "space_group": "Pnma", "share_of_atoms": 0.5, "formation_energy_eV_per_atom": -1.933, "structure_is_from": "the Materials Project"}, {"formula": "SrPtO3", "space_group": "Cmcm", "share_of_atoms": 0.5, "formation_energy_eV_per_atom": -1.721, "structure_is_by_analogy": true}], "energy_above_that_mixture_meV_per_atom": 19}, "notes_on_the_results": {"notes": ["With a gap as narrow as this crystal's, r²SCAN can put the wrong valley lowest, as it does in Ge.", "Through its 8 O, Sr shares faces with 1 Pb and 1 Pt, edges with 4 Sr, 2 Pb and 2 Pt, and corners with 6 Sr, 1 Pb and 1 Pt. Through its 6 O, Pb shares faces with 2 Sr, edges with 4 Sr, and corners with 2 Sr and 6 Pt. Through its 6 O, Pt shares faces with 2 Sr, edges with 4 Sr, and corners with 2 Sr and 6 Pb.", "No moments survive from a start with parallel spins.", "The band gap is indirect, from the zone-boundary point k = (0.5, 0.5, −0.5) to Γ. The least direct gap lies at Γ. Here k is in the reciprocal axes of the conventional cell.", "Spin–orbit coupling changes the gap by at most a third, and on average narrows the direct gaps by under a third of the least one, so the bands are taken not to be inverted by it.", "In our tests on compounds of Rh, Ir, Pd, Pt or Au with oxygen or a halogen, so narrow a gap in r²SCAN was typically 45 to 65% narrower than HSE06's, which may itself be too wide."]}, "run_times": {"relaxation_and_ground_state": ["The learned potential PET-MAD, first guess at the structure, which DFT may not use (20 atoms): 8 s on 4 vCPUs (AMD EPYC).", "Our DFT code, r²SCAN single point, 2 runs (20 atoms): 24 s (48 k-points) and 31 s (36 k-points, spin-polarised) on 4 vCPUs (Intel Xeon).", "Our DFT code, r²SCAN single point, 2 runs (20 atoms): 13 s (150 k-points) and 16 s (192 k-points) on 16 vCPUs (Intel Xeon).", "Our DFT code, r²SCAN relaxation (20 atoms, 72 k-points, 5 steps): 14 s on 16 vCPUs (Intel Xeon).", "Our DFT code, r²SCAN single point with band energies, 2 runs (20 atoms, 90 k-points): 14 s (bands at 20 k-points) and 18 s (bands at 160 k-points) on 16 vCPUs (Intel Xeon).", "Our DFT code, r²SCAN+SOC single point with band energies, 2 runs (20 atoms, 48 k-points): 23 s (bands at 11 k-points) and 43 s (with a search for the band edges over many further k-points) on 16 vCPUs (Intel Xeon).", "Together these used 42 vCPU-minutes."]}}